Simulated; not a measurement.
{"formula": "MnB2", "space_group": "P6/mmm", "property": "relaxed structure and ground state", "method": {"name": "r²SCAN", "program": "VASP 6.6.1", "in_general": "The crystal is relaxed with density functional theory in VASP, a plane-wave PAW code, using r²SCAN, a meta-GGA functional, with spin. DFT starts from a learned potential's guess (PET-MAD or PET-OMat) where that lies near the starting structure, and from the starting structure too where the guess goes far. A few collinear magnetic orders are tried wherever a moment survives, and the relaxation keeps the starting symmetry unless such an order lowers it. All this is at 0 K, for perfectly ordered crystals, without zero-point energy, spin–orbit coupling, a Hubbard U or long-range dispersion forces. VASP gives the energies, forces and stresses, and our own optimiser moves the atoms and the cell, with the stress corrected for the finite cutoff.", "caveats": ["In our tests r²SCAN made most magnetic metals' net moments too large, a few by over half. A weak moment can be several times too large, and even a large one may not be real."]}, "notes": ["In our tests r²SCAN made most magnetic metals' net moments too large, a few by over half. A weak moment can be several times too large, and even a large one may not be real."], "structure": {"cell": {"a": 3.006, "c": 3.025}, "sites": [["Mn", "1a", 0, 0, 0], ["B", "2d", "1/3", "2/3", 0.5]], "relaxed_in": "r²SCAN", "starting_structure": "a measured one from the Crystallography Open Database", "before_relaxation": {"space_group": "P6/mmm", "cell": {"a": 3.007, "c": 3.037}, "sites": [["Mn", "1a", 0, 0, 0], ["B", "2d", "1/3", "2/3", 0.5]]}}, "values": {"volume_Å3_per_atom": 7.89, "density_g_per_cm3": 5.37, "formation_energy_eV_per_atom": -0.337, "cohesive_energy_eV_per_atom": 5.52, "band_gap_eV": 0.0, "magnetic_order": "antiferromagnetic", "net_spin_moment_μB_per_formula_unit": 0.0, "largest_atomic_spin_moment_μB": 2.92}, "measured": ["Measured at an unlisted temperature: a = 3.007 Å and c = 3.037 Å (Acta Chemica Scandinavica, 1960; COD 9015638). The relaxed volume is 0.5% smaller."], "notes_on_the_results": {"notes": ["Relaxed MnB₂: space group P6/mmm, 3 atoms in the primitive cell, 7.89 Å³ per atom, 5.37 g/cm³", "Neighbours: Mn has 12 B at 2.30 Å and 8 Mn (6 at 3.01 and 2 at 3.02 Å). B has 3 B at 1.74 Å and 6 Mn at 2.30 Å.", "Formation energy: −0.337 eV per atom, from antiferromagnetic δ-Mn (space group Im-3m, lower in r²SCAN than its usual form) and α-rhombohedral B (space group R-3m).", "Cohesive energy: 5.52 eV per atom, from free atoms. The elements' own are Mn 3.23, B 6.16.", "Magnetism: antiferromagnetic, with no net moment. Spins are parallel out to 3.01 Å, and opposed in all of the Mn–Mn pairs at 3.02 Å and in all at 4.26 Å. The spins form alternating (001) layers, 3.0 Å apart. The moments within atomic spheres, whose radii are about 0.4 of each atom's shortest bond and so grow with it, are Mn ±2.92 μB.", "This is the lowest state found from nine collinear starts. On the structure relaxed from parallel spins, rougher runs with fewer k-points give the states these energies in meV per Mn, by the share of Mn–Mn pairs that are opposed: this order (none at 2.99 Å, all at 3.10 Å and none at 5.17 Å), −188; 1/3 at 2.99 Å, all at 3.10 Å and 2/3 at 5.17 Å, −70; none at 2.99 Å, half at 3.10 Å and none at 5.17 Å, −68; parallel, 0. With each relaxed and with the full k-points, this state lies 209 meV per Mn below parallel spins. The list leaves out further states, from +91 up.", "Band gap (r²SCAN): none, as the valence and conduction bands overlap, by at least 0.58 eV. The density of states at the Fermi level, averaged over about 0.1 eV, is 0.07 per eV per atom."]}, "run_times": {"this_calculation": ["VASP, r²SCAN single point, 14 runs: from 15 s (3 atoms, 1,210 k-points, light settings) to 4.9 min (12 atoms, 360 k-points, spin-polarised, light settings) on 4 vCPUs (AMD EPYC), summing to 23 min.", "The learned potential PET-OMat, finite-difference Hessian to precondition DFT's relaxation, 6 runs: from 8 s (3 atoms) to 10 s (12 atoms) on 4 vCPUs (AMD EPYC), summing to 55 s.", "VASP, r²SCAN relaxation, 3 runs (spin-polarised): from 51 s (3 atoms, 10×10×10 k-mesh, 2 steps) to 2.0 min (6 atoms, 500 k-points, 3 steps) on 4 vCPUs (AMD EPYC), summing to 4.7 min.", "VASP, r²SCAN relaxation, 3 runs (spin-polarised): from 2.0 min (3 atoms, 5,508 k-points, 2 steps) to 12 min (12 atoms, 224 k-points, 5 steps) on 16 vCPUs, summing to 17 min.", "VASP, r²SCAN single point with band energies (6 atoms, 1,183 k-points, bands at 904 k-points, spin-polarised): 6.0 min on 16 vCPUs (AMD EPYC).", "Together these used 8.1 vCPU-hours."]}}